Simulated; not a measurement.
{"series": "Ir(CH2CHCH)(CO)3*, on the clean faces of conductors", "what_changes": "the face", "about": "These values are gathered from the members' own records, and the series may have further members that aren't given here. A pair of members is compared in the methods that have both. The methods disagree on it if two put it in opposite orders, each by more than any stated margin, and it's otherwise too close to tell if one is within that margin. Signs are counted likewise. A percentage is null where the mean size is within the margin. Agreement between methods doesn't show that they're right.", "quantities": [{"quantity": "the energy of Ir(solid) + 6 CH4(g) + 3 H2O(g) → Ir(CH2CHCH)(CO)3* + 13 H2(g), in eV", "methods_and_checks": ["Plane-wave PAW DFT. rev-vdW-DF2 made the structures and vibrations, from starts that learned potentials proposed, and r²SCAN+rVV10, optB88-vdW and RPBE are single points on those structures. optB88-vdW is close kin to rev-vdW-DF2, so their agreement shows little, and RPBE has no dispersion, so it binds large fragments too weakly. A star marks what is adsorbed. Each fragment is alone in its cell on a clean face, where a film that grows is crowded and rough. Energies are electronic, with no zero-point energy unless they say so. Against 9 binding energies of H, O and small molecules on Ru, Rh and Ir, derived from measurements, the mean absolute error was 0.33 eV (29% of the mean size) in rev-vdW-DF2, 0.49 (43%) in r²SCAN+rVV10, 0.33 (29%) in optB88-vdW and 0.29 (25%) in RPBE. In rev-vdW-DF2, all of them were too strong. RPBE's error is mostly that of NH₃ and two alkanes, which it binds too weakly or not at all. In rev-vdW-DF2, 7 differences between them of over 0.2 eV (0.61 on average) were 25% off, and 100% had the right sign. So rev-vdW-DF2 missed our pass mark (0.2 eV and 25%, with differences under 50% off and 85% right in sign). Trends between faces are barely tested. No measured case had a halogen, a precursor or a large ligand, or was on Mo or a compound. In all 26 whole reactions that were checked against tabulated enthalpies (of metal halides, carbonyls and RuO₄), all four methods put the way from the gaseous precursor to the film too far uphill, by a mean 1.6 to 1.9 eV a molecule (47% to 57% of the mean size). Their spread doesn't show this error, and how it's shared among the steps is unknown."], "members": [{"member": "Ir(100)", "rev-vdW-DF2": 4.77, "r²SCAN+rVV10": 5.34, "optB88-vdW": 4.6, "RPBE": 7.06}, {"member": "Ir(111)", "note": "In DFT 2 of its 4 starts didn't stay whole, and the lowest of those became Ir(CH2CHCH)(CO)2* + CO*, so this minimum may be a high and short-lived one, whose energy is no guide to how strongly the face binds it.", "rev-vdW-DF2": 6.33, "r²SCAN+rVV10": 6.92, "optB88-vdW": 6.11, "RPBE": 8.62}, {"member": "Ir(211)", "note": "In DFT 2 of its 5 starts didn't stay whole, and the lowest of those became Ir(CH2CHCH)(CO)2* + CO*, so this minimum may be a high and short-lived one, whose energy is no guide to how strongly the face binds it.", "rev-vdW-DF2": 5.49, "r²SCAN+rVV10": 6.05, "optB88-vdW": 5.25, "RPBE": 7.79}, {"member": "IrAl(110)", "rev-vdW-DF2": 6.8, "r²SCAN+rVV10": 7.61, "optB88-vdW": 6.64, "RPBE": 8.85}, {"member": "IrSi(011)", "note": "In DFT 1 of its 4 starts didn't stay whole, and the lowest of those became Ir(CH2CHCH)(CO)2* + CO*, so this minimum may be a high and short-lived one, whose energy is no guide to how strongly the face binds it.", "rev-vdW-DF2": 7.44, "r²SCAN+rVV10": 8.29, "optB88-vdW": 7.27, "RPBE": 9.55}], "agreement": {"margin": 0.05, "all methods but RPBE": {"on_each_member's_sign": {"agree": 5, "disagree": 0}, "on_each_pair's_order": {"agree": 10, "disagree": 0}}, "all methods": {"on_each_member's_sign": {"agree": 5, "disagree": 0}, "on_each_pair's_order": {"agree": 10, "disagree": 0}}, "r²SCAN+rVV10 against rev-vdW-DF2": {"on_each_member's_sign": {"agree": 5, "disagree": 0}, "on_each_pair's_order": {"agree": 10, "disagree": 0}, "mean_difference": 0.676, "mean_absolute_difference_as_percent_of_the_mean_size": 11.0, "mean_absolute_difference_in_changes_between_members_as_percent_of_their_mean_size": 12.3}, "optB88-vdW against rev-vdW-DF2": {"on_each_member's_sign": {"agree": 5, "disagree": 0}, "on_each_pair's_order": {"agree": 10, "disagree": 0}, "mean_difference": -0.192, "mean_absolute_difference_as_percent_of_the_mean_size": 3.1, "mean_absolute_difference_in_changes_between_members_as_percent_of_their_mean_size": 3.2}, "RPBE against rev-vdW-DF2": {"on_each_member's_sign": {"agree": 5, "disagree": 0}, "on_each_pair's_order": {"agree": 10, "disagree": 0}, "mean_difference": 2.21, "mean_absolute_difference_as_percent_of_the_mean_size": 35.8, "mean_absolute_difference_in_changes_between_members_as_percent_of_their_mean_size": 10.2}}}]}